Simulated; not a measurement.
{"fragment": "cyclo[CH2CH2CH2CHCHCH]", "formula": "C6H9", "face": "Ni(111)", "about": "Part of a network of reactions for the thermal atomic layer deposition of Ni on itself. The slab was cut from the crystal at rev-vdW-DF2's lattice (a = 3.497 Å), and is 6.1 Å thick, with its lowest 50% of atoms held. It's a magnet in rev-vdW-DF2, with up to 0.7 μB on an atom, and the learned potentials that proposed its structures take no spin. In rev-vdW-DF2's tests of this slab with Cl, CO and an adatom, a finer k-mesh than the energies' moved an energy of adsorption by up to 0.01 eV (0.8%), a wider cell (where the site was the same) by 0.007 eV (0.4%), and more held layers by 0.01 eV (0.6%), where the percentages are of those energies' mean size. r²SCAN+rVV10 makes the clean slab a stronger magnet than rev-vdW-DF2 does (0.81 μB an atom against 0.65), and can stand apart on it: counted from CH₄ and H₂, it puts a C atom 0.48 eV higher, against at most 0.13 on the pure metals without spin.", "method": "Plane-wave PAW DFT. rev-vdW-DF2 made the structures and vibrations, from starts that learned potentials proposed, and r²SCAN+rVV10, optB88-vdW and RPBE are single points on those structures. optB88-vdW is close kin to rev-vdW-DF2, so their agreement shows little, and RPBE has no dispersion, so it binds large fragments too weakly. A star marks what is adsorbed. Each fragment is alone in its cell on a clean face, where a film that grows is crowded and rough. Energies are electronic, with no zero-point energy unless they say so. The slab is Ni64, with its lowest 32 atoms held, in a cell of 0.85 nm² by 25 Å, with a dipole correction. Its k-mesh is 2×2 shifted for structures and 3×3 shifted for energies, which are extrapolated from a Gaussian smearing of 0.2 eV. Each energy had a search for lower electronic states. rev-vdW-DF2's also tested for a magnet, and the other methods have spin only where it found one. Free molecules and solids were relaxed in rev-vdW-DF2 too, in cells and meshes of their own, and each method has one cutoff for them and the slab. Atoms count as bonded within 1.22 times the sum of their covalent radii plus 0.1 Å, and hollows of different stacking aren't told apart. Wavenumbers are with the slab held still, so by the reduced mass the stretch of a bond to one of its atoms is too low, by up to about half where that atom is much the lighter.", "search": "The learned potential PET-MAD relaxed 112 starts, which were made by docking it at random sites. It then tried 96 changes to the lowest. Another learned potential relaxed 144 more starts. DFT relaxed 4 of the proposed structures.", "known_errors": ["Against 9 binding energies of H, O and small molecules on Ru, Rh and Ir, derived from measurements, the mean absolute error was 0.33 eV (29% of the mean size) in rev-vdW-DF2, 0.49 (43%) in r²SCAN+rVV10, 0.33 (29%) in optB88-vdW and 0.29 (25%) in RPBE. In rev-vdW-DF2, all of them were too strong. RPBE's error is mostly that of NH₃ and two alkanes, which it binds too weakly or not at all. In rev-vdW-DF2, 7 differences between them of over 0.2 eV (0.61 on average) were 25% off, and 100% had the right sign. So rev-vdW-DF2 missed our pass mark (0.2 eV and 25%, with differences under 50% off and 85% right in sign). Trends between faces are barely tested. No measured case had a halogen, a precursor or a large ligand, or was on Mo or a compound.", "A random 75 early fragments were searched again, about three times as hard and from another seed. In rev-vdW-DF2 that found a state over 0.1 eV lower (3% of a mean formation energy) in 6 of them, by at most 0.8 eV. The larger ones among them had had about 50 to 65 starts on PET-MAD, where later ones have 112."], "first_starts_that_became_something_else_on_PET-MAD": {"cyclo[CCHCH2CH2CH2CH]* + H*": 3, "cyclo[CCH2CH2CH2CHCH]* + H*": 1, "cyclo[CH(CH)CH2CH2CH2CH]*": 1, "cyclo[C(CH)CCH2CH2CH2]* + 2 H*": 1}, "formation_energy_eV": {"reaction": "6 CH4(g) → cyclo[CH2CH2CH2CHCHCH]* + 7.5 H2(g)", "rev-vdW-DF2": 4.31, "r²SCAN+rVV10": 4.88, "optB88-vdW": 4.32, "RPBE": 6.62, "range": "2.31 eV, 46% of their mean size (0.57 eV without RPBE)", "signs": "agree"}, "in_rev-vdW-DF2": {"bonded": "C to 3 Ni; C to 1 Ni (×2)", "bonds_to_the_slab_Å": {"C1–Ni(s)": [2.25, 2.29, 2.31], "C3–Ni(s)": [1.99], "C14–Ni(s)": [1.99]}, "own_bonds_Å": {"C1–C3": 1.45, "C3–C5": 1.52, "C5–C8": 1.52, "C8–C11": 1.52, "C1–C14": 1.45, "C11–C14": 1.52}, "bader_charge_e": -0.18, "bader_charges_e": {"C1": -0.17, "C3": -0.1, "C5": 0.05, "C8": 0.04, "C11": 0.05, "C14": -0.1}, "work_function_eV": {"clean": 5.33, "with_it": 4.17}, "d_band_centre_of_the_bonded_atoms_when_clean_eV": -1.46, "moment_of_the_cell_μB": {"clean": 41.45, "with_it": 40.19}, "largest_move_of_a_slab_atom_Å": 0.17, "wavenumbers_cm-1": "65 82 98 181 187 277 318 378 442 503 508 646 781 788 810 836 882 897 936 999 1028 1032 1084 1087 1104 1160 1222 1254 1277 1306 1321 1356 1360 1399 1407 1417 2641 2666 2866 2870 2945 2946 2965 2981 2981", "poses_and_their_eV_above_it_on_the_structures_mesh": [["C to 3 Ni; C to 1 Ni (×2)", 0.0], ["C to 3 Ni; C to 1 Ni (×2)", 0.02], ["C to 2 Ni; C to 1 Ni (×2)", 0.16], ["C to 3 Ni; C to 1 Ni (×2)", 0.16]], "structure_Å": "C1 0.00 0.00 1.87; H2 0.98 0.56 1.89; C3 -1.19 0.78 2.14; H4 -1.01 1.84 2.34; C5 -2.26 0.16 3.02; H6 -3.24 0.63 2.82; H7 -2.01 0.44 4.07; C8 -2.36 -1.35 2.92; H9 -2.84 -1.63 1.95; H10 -3.05 -1.75 3.68; C11 -1.00 -2.04 3.03; H12 -1.09 -3.12 2.83; H13 -0.64 -1.95 4.07; C14 0.07 -1.42 2.15; H15 1.08 -1.80 2.35; Ni(s) -0.14 -1.52 0.16; Ni(s) -1.40 0.67 0.16; Ni(s) 1.11 0.66 0.03"}, "run_times": ["a search for a fragment's poses with the learned potential PET-MAD (79 atoms): 553 s on 16 vCPUs (AMD EPYC).", "relaxations with a learned potential, and not DFT (79 atoms): 24 s on one shared H100.", "rev-vdW-DF2 relaxation of a slab, 5 runs (64 to 79 atoms): 78 to 498 s each on 16 vCPUs (AMD EPYC).", "rev-vdW-DF2 single point on a slab, with a search for lower electronic states, 3 runs (64 to 79 atoms): 123 to 734 s each on 16 vCPUs (AMD EPYC, Intel Xeon).", "r²SCAN+rVV10 single point on a slab, with a search for lower electronic states, 2 runs (64 to 79 atoms): 527 to 859 s each on 16 vCPUs (AMD EPYC).", "optB88-vdW single point on a slab, with a search for lower electronic states, 2 runs (64 to 79 atoms): 217 to 463 s each on 16 vCPUs (AMD EPYC, Intel Xeon).", "RPBE single point on a slab, with a search for lower electronic states, 2 runs (64 to 79 atoms): 131 to 187 s each on 16 vCPUs (AMD EPYC, Intel Xeon).", "rev-vdW-DF2 force constants of an adsorbate by finite differences in the DFT code, 3 runs (79 atoms): 491 to 1,220 s each on 16 vCPUs (AMD EPYC, Intel Xeon)."]}